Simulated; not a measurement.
{"formula": "BaV2O6·H2O", "space_group": "P2_12_12_1", "property": "relaxed structure and ground state", "method": {"name": "r²SCAN0", "program": "dft", "in_general": "The crystal is relaxed with density functional theory in a plane-wave PAW code, using r²SCAN0, a hybrid of r²SCAN with a quarter of exact exchange, with spin. DFT starts from a learned potential's guess (PET-MAD or PET-OMat) where that lies near the starting structure, and from the starting structure too where the guess goes far. A few collinear magnetic orders are tried wherever a moment survives, and the relaxation keeps the starting symmetry unless such an order lowers it. All this is at 0 K, for perfectly ordered crystals, without zero-point energy, spin–orbit coupling, a Hubbard U or long-range dispersion forces. Here r²SCAN relaxes each crystal first and searches its magnetic orders. r²SCAN0 then relaxes it again on a coarser k-mesh, and its energy is corrected to the usual mesh by the change that r²SCAN shows between the two. In HSE06, where we tested it, that leaves an error of about 2 meV per atom in an insulator, and up to 20 in a metal. Where both functionals give a crystal no moments and a gap of over 0.15 eV, and r²SCAN shows that the coarser mesh displaces its structure, that is corrected in the same way."}, "structure": {"cell": {"a": 7.354, "b": 8.946, "c": 9.795}, "sites": [["Ba", "4a", 0.2376, 0.1053, 0.4741], ["V", "4a", 0.0297, 0.7708, 0.677], ["V", "4a", 0.2215, 0.4981, 0.4918], ["O", "4a", 0.0082, 0.2374, 0.6627], ["O", "4a", 0.0571, 0.5965, 0.5911], ["O", "4a", 0.1025, 0.3837, 0.397], ["O", "4a", 0.1048, 0.8608, 0.3344], ["O", "4a", 0.1424, 0.6026, 0.0825], ["O", "4a", 0.158, 0.3723, 0.8902], ["O", "4a", 0.2108, 0.8731, 0.6704], ["H", "4a", 0.0153, 0.8735, 0.2629], ["H", "4a", 0.1501, 0.7607, 0.3261]], "relaxed_in": "r²SCAN0", "starting_structure": "one from the Crystallography Open Database (Avtamonova et al., Izvestiya Akademii Nauk SSSR, Neorganicheskie Materialy, 1988), to which we added H by geometry", "before_relaxation": {"space_group": "P2_12_12_1", "cell": {"a": 7.412, "b": 9.011, "c": 9.741}, "sites": [["Ba", "4a", 0.2448, 0.0999, 0.4794], ["V", "4a", 0.0343, 0.7667, 0.6771], ["V", "4a", 0.2296, 0.4954, 0.4953], ["O", "4a", 0.0089, 0.2387, 0.6584], ["O", "4a", 0.054, 0.5894, 0.5916], ["O", "4a", 0.118, 0.3785, 0.396], ["O", "4a", 0.125, 0.861, 0.321], ["O", "4a", 0.1341, 0.6052, 0.0925], ["O", "4a", 0.144, 0.3736, 0.8959], ["O", "4a", 0.2213, 0.8639, 0.6709], ["H", "4a", 0.0615, 0.8351, 0.2348], ["H", "4a", 0.1735, 0.7696, 0.3637]]}}, "values": {"volume_Å3_per_atom": 13.43, "density_g_per_cm3": 3.64, "band_gap_eV": 5.97, "least_direct_gap_eV": 6.02, "magnetic_order": "none"}, "notes_on_the_results": {"notes": ["Relaxed BaV₂O₆·H₂O: space group P2_12_12_1, 48 atoms in the primitive cell, 13.43 Å³ per atom, 3.64 g/cm³", "Neighbours: Ba has 10 O at 2.76 to 3.03 Å. V1 and V2 have 4 O at 1.61 to 1.78 Å [VO₄ tetrahedron, uneven bonds, angles 105 to 113°]. O1, O3, O5 and O7 have 1 V at 1.61 to 1.64 Å and 2 Ba at 2.77 to 3.00 Å. O2 has 2 V at 1.78 Å (140° apart) and 1 Ba at 3.03 Å. O4 has 2 H at 0.96 and 0.97 Å (107° apart) and 1 Ba at 2.76 Å. O6 has 2 V at 1.77 and 1.78 Å (159° apart). H1 and H2 have 1 O at 0.96 to 0.97 Å, and face 1 O at 1.79 to 1.95 Å (O–H···O 143 to 165°). The shortest V–V distance is 3.35 Å and Ba–V 3.52 Å.", "DFT ends in this structure both from the starting structure and from a learned potential's guess. Those two relaxations were in r²SCAN, from whose result r²SCAN0 went on.", "Formation energy: −2.430 eV per atom, from bcc Ba (space group Im-3m), bcc V (space group Im-3m), O₂ molecules and H₂ molecules.", "Magnetism: no moments.", "r²SCAN had relaxed the crystal to 13.57 Å³ per atom.", "Band gap (r²SCAN0): 5.97 eV, indirect, from Γ to the zone-boundary point k = (0.5, 0.5, 0). The least direct gap is 6.02 eV, at Γ. On this structure r²SCAN's gap is 3.71 eV, and its least direct gap is 3.75 eV. Here k is in the reciprocal axes of the conventional cell."]}, "run_times": {"this_calculation": ["The learned potential PET-OMat, first guess at the structure, which DFT may not use (48 atoms): 13 s on 4 vCPUs (Intel Xeon).", "r²SCAN single point, 4 runs (48 atoms): from 24 s to 40 s (both of those: 3×3×3 k-mesh, spin-polarised) on 16 vCPUs, summing to 2.0 min.", "r²SCAN single point (48 atoms, 8 k-points): 23 s on 4 vCPUs (Intel Xeon).", "r²SCAN relaxation, 2 runs (48 atoms): 33 s (3×3×3 k-mesh, 9 steps) and 38 s (12 k-points, 7 steps) on 16 vCPUs (AMD EPYC).", "r²SCAN0 relaxation (48 atoms, 8 k-points, 6 steps): 3.9 min on 16 vCPUs (Intel Xeon).", "r²SCAN single point with band energies, 2 runs (48 atoms, 3×3×3 k-mesh): 23 s (bands at 18 k-points) and 40 s (bands at 43 k-points) on 16 vCPUs (AMD EPYC).", "r²SCAN0 single point with band energies (48 atoms, 12 k-points, bands at 3 k-points): 78 s on 16 vCPUs (AMD EPYC).", "Together these used 2.6 vCPU-hours."]}}